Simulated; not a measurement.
{"formula": "Al2GeO4(OH)2", "space_group": "C2/c", "property": "band gap under pressure", "method": {"name": "r²SCAN, from cells of slightly less and more volume with the shape and atoms relaxed, at 0 K", "program": "dft", "known_error": "In our tests of r²SCAN on nine mostly stiff crystals without moments, the gap's dE/d ln V was on average 1.0 eV from the measured one and its dE/dP 7 meV per GPa, though a soft crystal's error per GPa can be many times that."}, "notes": ["The remaining notes are on the crystal's structure and ground state.", "The gap in r²SCAN is typically 20 to 30% too narrow, by our tests."], "caution": "Some of these results are doubtful; see the notes after them.", "structure": {"cell": {"a": 5.324, "b": 8.405, "c": 8.954, "beta": 102.29}, "sites": [["Al", "8f", 0.0774, 0.134, 0.4139], ["Ge", "4e", 0, 0.778, 0.25], ["O", "8f", 0.0701, 0.0921, 0.91], ["O", "8f", 0.0955, 0.3492, 0.4594], ["O", "8f", 0.2284, 0.1552, 0.2376], ["H", "8f", 0.0664, 0.4039, 0.0505]], "relaxed_in": "r²SCAN", "starting_structure": "a calculated one from the Materials Project"}, "values": {"gap_slope_with_pressure_meV_per_GPa": null, "gap_slope_with_log_volume_eV": null, "least_direct_gap_slope_with_log_volume_eV": -6.49, "hydrostatic_bulk_modulus_GPa": 125}, "ground_state": {"method": "r²SCAN", "program": "dft", "energy_above_hull_meV_per_atom": 7, "band_gap_eV": 5.08, "magnetic_order": "none"}, "notes_on_the_results": {"notes": ["With 2% less and more volume (steps of 0.02 in ln V), and the shape and atoms relaxed, the pressure changes by +2.57 and −2.45 GPa, which is a bulk modulus of 125 GPa. Each 1% of volume changes a by 0.18%, b by 0.44% and c by 0.33%, and the angles too.", "The r²SCAN gap changes by +114 meV when squeezed and by −127 meV when stretched. Those make no single slope, as the top of the valence bands moves to another k-point when squeezed. The squeezed side alone gives a dE/d ln V of −5.69 eV and the stretched side −6.35, and neither counts as a result.", "The least direct gap changes by +124 meV when squeezed and by −136 meV when stretched, so its dE/d ln V is −6.49 eV and its dE/dP is 51.7 meV per GPa."]}, "run_times": {"this_property": ["r²SCAN relaxation in a fixed cell, 9 runs (22 atoms, 196 k-points): from 14 s (3 steps) to 35 s (7 steps) on 16 vCPUs (AMD EPYC), summing to 3.4 min.", "r²SCAN single point with band energies (22 atoms, 48 k-points, bands at 36 k-points): 12 s on 4 vCPUs (AMD EPYC).", "r²SCAN single point with band energies, 2 runs (22 atoms, bands at 57 k-points): 8 s (48 k-points) and 10 s (42 k-points) on 16 vCPUs (AMD EPYC).", "Together these used 61 vCPU-minutes."]}}